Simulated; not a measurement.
{"formula": "NbO2", "space_group": "I4_1/a", "property": "point defect", "of": {"defect": "S on O's site", "site": ["O", "16f", 0.125, 0.0129, 0.2573]}, "method": {"name": "HSE06 supercell at one k-point, with the atoms relaxed from where r²SCAN left them after a search in PBEsol, and corrected for its size, with r²SCAN's changes of energy in a larger supercell of 192 atoms", "program": "VASP 6.6.1, with our DFT code for the band gap and the permittivities, and pydefect 0.10.1 for the correction", "known_error": "This sort of defect wasn't checked systematically, but donors' levels deeper than 0.1 eV were 0.3 eV from measured ones on average, and anion vacancies' 0.5 eV; those tests had no larger supercell and no relaxation in the hybrid."}, "notes": ["VASP then relaxed the perfect cell and four of the defect's structures in HSE06, on the same lattice. The perfect cell's atoms moved by up to 0.02 Å, which gained 0.09 eV, and the defect's structures were given the same moves beforehand. The valence-band top is the perfect cell's highest level, moved by r²SCAN's step from its k-point to the true top. The gap of 1.49 eV is HSE06's by our DFT code on r²SCAN's structure, less the 0.01 eV by which relaxing narrowed it at the cell's k-point.", "An electron that might trap itself beside it wasn't sought. Only the nearest neighbours are listed, so longer bonds may be left out. An element's sites are numbered in the order in which the structure lists them."], "caution": "Some of these results are doubtful; see the notes after them.", "values": {"host_band_gap_eV": 1.49, "stable_charges": null, "transition_levels": [{"charges": "+2/0", "above_valence_band_eV": null, "below_conduction_band_eV": null}]}, "structure": {"origin_choice": 2, "cell": {"a": 13.728, "c": 5.99}, "sites": [["Nb", "16f", 0.114, 0.1245, 0.4736], ["Nb", "16f", 0.1251, 0.3845, 0.2205], ["O", "16f", 0.0127, 0.3743, 0.9899], ["O", "16f", 0.0258, 0.3757, 0.5031], ["O", "16f", 0.125, 0.0129, 0.2573], ["O", "16f", 0.125, 0.0239, 0.7486]], "relaxed_in": "r²SCAN", "starting_structure": "a measured one from the Crystallography Open Database"}, "ground_state": {"method": "r²SCAN", "program": "our DFT code", "energy_above_hull_meV_per_atom": 0, "magnetic_order": "none"}, "notes_on_the_results": {"notes": ["Charges from +2 to −2 were calculated, in a supercell of 96 atoms whose images lie 10.2 Å apart. There, at one mean-value k-point, away from Γ, VASP relaxed 100 defect structures with PBEsol, and then, with r²SCAN, the best at each charge that the defect held. A relaxation stops, often at its first step in the second functional, once it is predicted to gain under 4 meV more in the first or 8 meV in the second, and that gain is counted. One that runs out of steps may have up to 50 meV left. The size correction (after Kumagai and Oba) uses a static permittivity of 22 to 35 by axis. Each of three sites of O had its own search through the charges. The numbers here are for the site O3, on which the defect costs least in r²SCAN, to within 0.1 eV, in mid-gap. Of the four sites that O has, only three were calculated.", "The study in r²SCAN has these doubts. At a charge of +2, but for the move of the valence-band top to HSE06's, holes are bound hardly more deeply than in the perfect crystal, if at all, and may lie on the host. So that charge isn't counted. Whether a charge more positive than 0 is stable isn't known, since that turns on an energy that this method can't give. The hybrid started only from its structures, so a level beside a charge of +2 isn't settled here either.", "With r²SCAN, VASP also relaxed the states that are stable or nearly so in a larger supercell, of 192 atoms whose images lie 13.2 Å apart, and corrected them likewise. That changed their energies by +0.17 eV at +2, +0.34 eV at +1 and +0.22 eV at 0. HSE06 wasn't run in that cell, and its energies at those charges are given the same changes.", "As the Fermi level rises through the gap, the defect's charge seems to go from +2 to 0. (+2/0) isn't settled, and came out 0.78 eV above the valence-band top and 0.71 eV below the conduction-band bottom. It takes more than one electron at once (negative U), and there the charge +1 lies 0.17 eV higher. No negative state was found to be stable in the gap.", "Counting from the valence-band top, the study from r²SCAN's energies, in HSE06's gap of 1.50 eV on r²SCAN's structure, has (+2/0) at 0.82 eV. Not all of that study's levels are settled.", "At a charge of 0, it has 3 Nb at 2.35 to 2.41 Å and 2 O at 2.83 Å, where O had 3 Nb at 2.01 to 2.06 Å and 1 O at 2.87 Å. At a charge of +2, it has 3 Nb at 2.34 to 2.41 Å and 2 O at 2.83 Å, where O had 3 Nb at 2.01 to 2.06 Å and 1 O at 2.87 Å.", "The defect's own relaxation in HSE06 gained 0.42 eV at +2, 0.19 eV at +1 and 0.18 eV at 0.", "The following capture's numbers are only for information, and aren't settled, since one of its two states isn't counted as stable. At a charge of +1 the defect can capture an electron from the conduction-band bottom, which frees 0.88 eV. The atoms then move, by 1.2 amu^½ Å in mass-weighted distance, and give 0.35 eV to phonons, so the emission peaks at 0.54 eV. Of that relaxation, 0.06 eV is the correction for the cell's size, mostly for the ions' polarisation beyond it. The motion and its forces are only those within the cell. By the forces that set off that motion, the phonons' mean energy is 62 meV, and so the Huang–Rhys factor is 5.6. That makes the band 0.35 eV wide at half its height in the cold, and 0.38 eV at 300 K. The two states' parabolas cross 0.21 eV up, which is the classical barrier to capture without light. Any error in HSE06's gap passes into these energies. This capture is at the level (+1/0), 0.61 eV above the valence-band top and 0.88 eV below the conduction-band bottom. That isn't among the levels above, since the state at a charge of +1 misses being stable by 0.17 eV where it comes nearest. In that state, with one unpaired electron and 78% of the atoms' spin on three Nb, it has 3 Nb at 2.35 to 2.41 Å and 2 O at 2.83 Å, where O had 3 Nb at 2.01 to 2.06 Å and 1 O at 2.87 Å.", "Not every starting structure settled in the search for a distortion that traps a hole at a charge of 0, so a lower state at a charge of +1 may have been missed.", "The levels on the other sites are only for information, and are from r²SCAN's energies in the first supercell, counted from HSE06's valence-band top. On O4 it costs 0.06 eV less in mid-gap, and has (+4/+2) unsettled at 0.77 eV; (+2/0) at 0.84 eV. On O1 it costs 0.08 eV more in mid-gap, and has (+2/0) unsettled at 0.75 eV, though that isn't settled. On O1 the levels aren't settled, since the perfect crystal itself gains by the distortion that the defect sets off. So a lower state on another site may have been missed.", "Another form of this crystal is 3 meV per atom lower, so this one may be unstable to a distortion that this supercell can't hold.", "The remaining notes are on the crystal's structure and ground state.", "At its size, the gap in r²SCAN is typically 20 to 40% too narrow, by our tests, and can be under half the real one."]}, "run_times": {"this_property": ["Our DFT code, r²SCAN single point (48 atoms, 24 k-points): 17 s on 4 vCPUs (AMD EPYC).", "Our DFT code, HSE06 single point with band energies, 2 runs (48 atoms, 24 k-points): 2.1 min (bands at 1 k-point) and 3.0 min (bands at 2 k-points) on 32 vCPUs (AMD EPYC).", "Our DFT code, r²SCAN single point with band energies (48 atoms, 45 k-points, bands at 4 k-points): 8 s on 16 vCPUs (AMD EPYC).", "Our DFT code, r²SCAN DFPT Γ-point phonons, permittivity and Born charges with their ground state (48 atoms, 81 k-points, 81-point k-mesh for the density and further k-points of its own for the field's response): 5.2 min on 16 vCPUs (AMD EPYC 9R45).", "pydefect, finite-size charge corrections, 127 runs: 2 to 5 s each on 4 vCPUs, summing to 5.2 min.", "Its runs, timed or not, include those on the perfect crystal, and the semilocal search for the defect's structures."]}}